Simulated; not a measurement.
{"formula": "Cd2MnNpO6", "space_group": "R-3", "property": "band gap", "method": {"name": "HSE06, without phonons or spin–orbit coupling", "program": "dft", "known_error": "We have no test on such magnets, and in our tests on four magnetic dioxides of actinides HSE06 missed the measured gap by 0.3 eV on average."}, "notes": ["The least direct gap is taken within one spin.", "Spin–orbit coupling, which is left out, splits a partly filled f shell, and may change this gap markedly.", "Coordinates of k are in the reciprocal axes of the conventional cell.", "The remaining notes are on the crystal's structure and ground state.", "A partly filled 5f shell has several states in r²SCAN, and a calculation can end in one that is up to 0.1 eV per atom above the lowest, with another gap and another ranking of the magnetic orders.", "The ground state's moments on neptunium are the spins alone, without the orbital moments that spin–orbit coupling brings. The real moments on neptunium, and their order, may be quite different, or they may vanish.", "r²SCAN puts the filled 5f levels of neptunium too high and the empty ones too low, so the real gap may be much wider than r²SCAN's, as it was by 1.5 to 2 eV in our tests of three dioxides.", "r²SCAN+U can choose the wrong magnetic order, or give one to a crystal that really has none."], "values": {"band_gap_eV": 1.78, "gap_type": "indirect", "valence_top_at": "zone-boundary point k = (0, 0.5, 1)", "conduction_bottom_at": "zone-boundary point k = (0, 0, 1.5)", "least_direct_gap_eV": 2.07, "least_direct_gap_at": "zone-boundary point k = (0, 0.5, 1)", "band_gap_with_spin_orbit_eV": null, "sizes_of_the_largest_moments_within_atomic_spheres_μB": {"Mn": 4.14, "Np": 1.31}}, "structure": {"cell": {"a": 5.6, "c": 14.459}, "sites": [["Cd", "6c", 0, 0, 0.2734], ["Mn", "3a", 0, 0, 0], ["Np", "3b", 0, 0, 0.5], ["O", "18f", 0.0139, 0.3948, 0.2529]], "relaxed_in": "r²SCAN+U (U = 1.7 eV on Mn)", "starting_structure": "a calculated one from the Alexandria database"}, "ground_state": {"method": "r²SCAN+U", "program": "dft", "energy_above_hull_meV_per_atom": 29, "band_gap_eV": 1.01, "band_gap_with_spin_orbit_eV": 0.99, "magnetic_order": "ferromagnetic"}, "notes_on_the_results": {"notes": ["Both edges belong to the majority spin.", "HSE06 with spin–orbit coupling isn't set up here for magnets. The change that the coupling makes in r²SCAN+U would leave a gap of 1.76 eV, but what it does to this partly filled shell there needn't hold in HSE06."]}, "run_times": {"this_property": ["HSE06 single point with band energies, 2 runs (10 atoms, 4×4×4 k-mesh, bands at 1 k-point, spin-polarised): 51 to 96 s each on 16 vCPUs (Intel Xeon).", "PBEsol+U single point, 2 runs (10 atoms, 25 k-points, spin-polarised): 7 to 9 s each on 4 vCPUs (Intel Xeon).", "PBEsol+U search for the lowest filling of the orbitals (10 atoms, 25 k-points, spin-polarised, light settings): 3.5 min on 4 vCPUs (Intel Xeon).", "Together these used 54 vCPU-minutes."]}}